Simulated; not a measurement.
{"formula": "KNa3Zr2Se6", "space_group": "C2/m", "property": "relaxed structure and formation energy", "method": {"name": "r²SCAN+rVV10", "program": "dft"}, "notes": ["A learned potential took the relaxation's first steps, and DFT finished it. No distortion of lower symmetry was looked for, except any that an order of spins or orbitals brings, so the crystal may be unstable against one.", "The hull is built from a list of measured and predicted phases of these elements, in the same method. Most of those were relaxed by a learned potential and then loosely by DFT, which in a few left the potential's cell as it was.", "In our tests the cohesive energies of 22 transition metals missed by 0.4 eV per atom on average, and a compound carries its elements' errors in proportion.", "A label such as Na1 counts that element's sites, in the structure's order.", "The formation energy is relative to bcc K, bcc Na, ω-Zr (lower in r²SCAN+rVV10 than its usual form) and trigonal Se.", "Our list of phases has no other structure of this formula, so none was compared.", "The gap in r²SCAN+rVV10 is typically 20 to 30% too narrow, by our tests."], "structure": {"cell": {"a": 7.088, "b": 12.332, "c": 7.242, "beta": 109.92}, "sites": [["K", "2a", 0, 0, 0], ["Na", "2d", 0, 0.5, 0.5], ["Na", "4h", 0, 0.1515, 0.5], ["Zr", "4g", 0, 0.33, 0], ["Se", "4i", 0.2988, 0, 0.772], ["Se", "8j", 0.2321, 0.3111, 0.7696]], "relaxed_in": "r²SCAN+rVV10", "before_relaxation": {"source": "a calculated one, made by putting other elements into a structure from the Materials Project or the Crystallography Open Database and relaxing it with the learned potential PET-OMat", "space_group": "C2/m", "cell": {"a": 7.174, "b": 12.46, "c": 7.43, "beta": 109.51}, "sites": [["K", "2a", 0, 0, 0], ["Na", "2d", 0, 0.5, 0.5], ["Na", "4h", 0, 0.1533, 0.5], ["Zr", "4g", 0, 0.3304, 0], ["Se", "4i", 0.3049, 0, 0.7756], ["Se", "8j", 0.232, 0.309, 0.7747]]}}, "values": {"formation_energy_eV_per_atom": -1.53, "energy_above_hull_meV_per_atom": 26, "cohesive_energy_eV_per_atom": 4.24, "band_gap_eV": 1.83, "gap_is_direct": false, "least_direct_gap_eV": 2.03, "density_g_per_cm3": 4.27, "volume_Å3_per_atom": 24.8, "magnetic_order": "none", "dimensions_of_bonding": 3, "is_polar": false, "nearest_neighbours_Å": {"Zr–Se": 2.69, "Na–Se": 2.8, "K–Se": 3.1}, "neighbours": {"K": "6 Se (2 at 3.10 and 4 at 3.11 Å) [KSe₆ octahedron, angles 83 to 97°]", "Na1": "6 Se (2 at 2.80 and 4 at 3.12 Å) [NaSe₆ octahedron, uneven bonds, angles 81 to 99°]", "Na2": "6 Se (2 at 2.86, 2 at 3.00 and 2 at 3.19 Å) [NaSe₆ octahedron, uneven bonds, angles 79 to 103°]", "Zr": "6 Se (2 at 2.69, 2 at 2.72 and 2 at 2.75 Å) [ZrSe₆ octahedron, angles 81 to 100°]", "Se1": "2 Zr at 2.75 Å, 3 Na (1 at 2.80 and 2 at 3.00 Å) and 1 K at 3.10 Å", "Se2": "2 Zr at 2.69 and 2.72 Å, 3 Na (1 at 2.86, 1 at 3.12 and 1 at 3.19 Å) and 1 K at 3.11 Å"}, "shortest_distances_of_other_pairs_Å": {"Na–Na": 3.74}, "lowest_mixture_of_other_formulas": [{"formula": "Na2ZrSe3", "space_group": "C2/m", "share_of_atoms": 0.75, "formation_energy_eV_per_atom": -1.544, "structure_is_from": "the Materials Project"}, {"formula": "K2ZrSe3", "space_group": "C2/m", "share_of_atoms": 0.25, "formation_energy_eV_per_atom": -1.59, "structure_is_by_analogy": true}], "energy_above_that_mixture_meV_per_atom": 26}, "notes_on_the_results": {"notes": ["Through its 6 Se, each Na shares edges with 6 Na and 4 Zr, and corners with 4 Zr. Through its 6 Se, Zr shares edges with 6 Na and 3 Zr, and corners with 6 Na. That count leaves out K.", "No moments survive from a start with parallel spins.", "The band gap is indirect, from Γ to the zone-boundary point k = (0, 1, 0). The least direct gap lies at the zone-boundary point k = (0, 1, 0). Here k is in the reciprocal axes of the conventional cell."], "on_the_method": {"known_error": "On compounds with a large volume per atom in our tests, it missed measured formation enthalpies by 0.06 eV per atom and volumes by 1.7% on average. Its competing phases and elements may have used any of our builds. Put on one zero, their energies agreed within 0.13 meV per atom in nine of ten, but about one magnetic run in fifty ended in another state."}}, "run_times": {"relaxation_and_ground_state": ["The learned potential PET-MAD, first guess at the structure, which DFT may not use (12 atoms): 13 s on 4 vCPUs (Intel Xeon).", "r²SCAN+rVV10 single point (12 atoms, 36 k-points, spin-polarised): 17 s on 4 vCPUs (Intel Xeon).", "r²SCAN+rVV10 single point (12 atoms, 135 k-points): 5 s on 16 vCPUs (AMD EPYC).", "r²SCAN+rVV10 relaxation (12 atoms, 36 k-points, 5 steps): 5 s on 16 vCPUs (AMD EPYC).", "r²SCAN+rVV10 single point with band energies, 2 runs (12 atoms, 36 k-points): 4 s (bands at 45 k-points) and 6 s (bands at 79 k-points) on 16 vCPUs (AMD EPYC).", "r²SCAN+rVV10 single point with band energies (12 atoms, 36 k-points, bands at 8 k-points): 10 s on 4 vCPUs (Intel Xeon).", "Together these used 8.0 vCPU-minutes."]}}